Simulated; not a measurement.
{"formula": "SrSb2F12", "space_group": "P-1", "property": "one free layer's structure and bands, and the energy to peel it off the crystal", "method": {"name": "r²SCAN+rVV10, with HSE06 for the gap that is marked so", "program": "dft", "known_error": "In our tests its exfoliation energies lay within the wide scatter of measurements for three crystals and 35% under the one measurement for a fourth, the gaps of 11 monolayers were on average a fifth narrower than tunnelling spectra give on a substrate (which itself narrows them), and the ionisation energies of three dichalcogenides were within 0.15 eV of the usual values on a substrate, so that with the narrow gaps their affinities came out 0.4 to 0.6 eV too large, while wide-gap BN's ionisation energy was 1.5 eV too small. Those tests were all without HSE06."}, "notes": ["Here k is in the reciprocal vectors of the layer's cell.", "The layer's other figures leave out spin–orbit coupling.", "The shortest contact between the crystal's layers is F–F.", "The layer was relaxed with about 14 Å of vacuum between its images, keeping its symmetry, and wasn't tested for distortions or unstable vibrations. Its cell is converged to about 0.3% by its stress, with any steps made between relaxations in fixed cells.", "The space group and the ground state are the bulk crystal's, as are the sizes of the errors in the later notes, though their warnings about the method hold for the layer too.", "The remaining notes are on the crystal's structure and ground state.", "The gap of a halide in r²SCAN+rVV10 is typically 25 to 35% too narrow, by our tests."], "caution": "Some of these results are doubtful; see the notes after them.", "structure": {"free_layer": {"layer_group_in_its_standard_setting": "p-1", "cell": {"a": 4.78, "b": 4.788, "gamma": 97.58}, "columns": ["element", "x", "y", "height_Å"], "atoms": [["Sr", 0.0, 0.5, 0.0], ["Sb", 0.4334, 0.9071, -2.38], ["Sb", 0.5666, 0.0929, 2.38], ["F", 0.2809, 0.0712, -3.832], ["F", 0.7197, 0.7754, -3.349], ["F", 0.1892, 0.5587, -2.439], ["F", 0.664, 0.2412, -1.83], ["F", 0.1416, 0.0084, -1.188], ["F", 0.5635, 0.7361, -0.768], ["F", 0.4365, 0.2639, 0.768], ["F", 0.8584, 0.9916, 1.188], ["F", 0.336, 0.7588, 1.83], ["F", 0.8108, 0.4412, 2.439], ["F", 0.2803, 0.2246, 3.349], ["F", 0.7191, 0.9288, 3.832]], "relaxed_in": "r²SCAN+rVV10"}, "bulk_crystal": {"cell": {"a": 4.785, "b": 4.815, "c": 8.762, "alpha": 100.91, "beta": 91.36, "gamma": 97.76}, "sites": [["Sr", "1a", 0, 0, 0], ["Sb", "2i", 0.4114, 0.3062, 0.7246], ["F", "2i", 0.1295, 0.4532, 0.8615], ["F", "2i", 0.1705, 0.9541, 0.717], ["F", "2i", 0.2404, 0.4049, 0.555], ["F", "2i", 0.3041, 0.8594, 0.3833], ["F", "2i", 0.3559, 0.3357, 0.2115], ["F", "2i", 0.4424, 0.7946, 0.0872]], "relaxed_in": "r²SCAN+rVV10", "starting_structure": "a calculated one from the Open Quantum Materials Database"}}, "values": {"exfoliation_energy_meV_per_Å2": 17.6, "exfoliation_energy_meV_per_atom": 27, "layer_band_gap_eV": 6.04, "layer_gap_is_direct": null, "layer_least_direct_gap_eV": 6.06, "layer_least_direct_gap_at": "Γ", "layer_band_gap_hse06_eV": 7.55, "layer_band_gap_with_spin_orbit_eV": 6.05, "layer_ionisation_energy_eV": 11.22, "layer_electron_affinity_eV": 5.18, "layer_magnetic_order": "none", "layer_thickness_between_outermost_nuclei_Å": 7.66, "layer_strain_when_freed_percent": {"least": -0.6, "greatest": 0.0}, "layer_spacing_in_the_crystal_Å": 8.59, "shortest_contact_between_layers_Å": 2.76}, "ground_state": {"method": "r²SCAN+rVV10", "program": "dft", "energy_above_hull_meV_per_atom": 0, "magnetic_order": "none"}, "notes_on_the_results": {"notes": ["The layer's gap comes out indirect, with its valence top at k = (0.5, −0.5) and its conduction bottom at Γ, but by under 0.1 eV, too little for the method to settle.", "In HSE06, by the DFT code, at the same positions and without spin–orbit coupling, the layer's gap is 7.55 eV, direct or nearly so. The crystal's gap in HSE06 is 7.24 eV.", "In the DFT code's r²SCAN+rVV10, the layer's gap is 6.05 eV with spin–orbit coupling and 6.04 eV without.", "The remaining notes are on the crystal's structure and ground state.", "The crystal's relaxation began in space group P1 with 15 atoms in the primitive cell, and ended within 0.03 Å of the higher symmetry of space group P-1."]}, "run_times": {"this_property": ["r²SCAN+rVV10 single point, 3 runs (15 atoms, 100 k-points): 7 to 10 s each on 16 vCPUs (AMD EPYC), summing to 26 s.", "r²SCAN+rVV10 single point, 3 runs (15 atoms, cell with vacuum): from 9 s to 14 s (both of those: 25 k-points) on 4 vCPUs (AMD EPYC), summing to 32 s.", "r²SCAN+rVV10 relaxation in a fixed cell, 5 runs (15 atoms, 25 k-points, cell with vacuum): from 8 s (4 steps) to 23 s (5 steps) on 16 vCPUs, summing to 76 s.", "r²SCAN+rVV10 single point with band energies, 4 runs (15 atoms, 25 k-points, cell with vacuum): from 10 s (bands at 46 k-points) to 34 s (bands at 87 k-points) on 16 vCPUs, summing to 85 s.", "HSE06 single point with band energies, 2 runs (15 atoms): 24 s (32 k-points, bands at 3 k-points) and 30 s (16 k-points, bands at 2 k-points, cell with vacuum) on 16 vCPUs (AMD EPYC).", "r²SCAN+rVV10+SOC single point with band energies (15 atoms, 16 k-points, bands at 13 k-points, cell with vacuum): 18 s on 16 vCPUs (AMD EPYC).", "Together these used 71 vCPU-minutes."]}}